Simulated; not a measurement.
{"formula": "GeSeF", "space_group": "C2/m", "property": "band gap", "method": {"name": "HSE06, without phonons or spin–orbit coupling, but for the values that name the coupling", "program": "dft", "known_error": "In our tests on 150 semiconductors to which it gave 1 to 4 eV, HSE06 missed the measured gap by 0.3 eV on average, and was up to about 1 eV too narrow in ionic ones."}, "notes": ["HSE06's band edges were sought on its k-mesh, at points where the ground state's bands lie at or near their edges, and where its own levels pointed to a narrower gap. So a place that symmetry doesn't fix is usually taken from those bands, and is only rough.", "Coordinates of k are in the reciprocal axes of the conventional cell."], "structure": {"cell": {"a": 14.712, "b": 3.599, "c": 5.435, "beta": 107.79}, "sites": [["Ge", "4i", 0.0827, 0, 0.4967], ["Se", "4i", 0.3698, 0, 0.7125], ["F", "4i", 0.1483, 0, 0.8248]], "relaxed_in": "r²SCAN+rVV10", "starting_structure": "a calculated one from the Alexandria database"}, "values": {"band_gap_eV": 2.45, "gap_type": "indirect", "valence_top_at": "zone-boundary point k = (1, 0, −0.5)", "conduction_bottom_at": "near k = (0, 0.5, 0.5)", "least_direct_gap_eV": 2.94, "least_direct_gap_at": "zone-boundary point k = (1, 0, −0.5)", "band_gap_with_spin_orbit_eV": 2.45}, "ground_state": {"method": "r²SCAN+rVV10", "program": "dft", "energy_above_hull_meV_per_atom": 88, "band_gap_eV": 1.8, "magnetic_order": "none"}, "notes_on_the_results": {"notes": ["Spin–orbit coupling doesn't change the gap in r²SCAN on this structure, and so is taken not to change HSE06's."]}, "run_times": {"this_property": ["HSE06 single point with band energies (6 atoms, 100 k-points, bands at 8 k-points): 21 s on 16 vCPUs (AMD EPYC).", "r²SCAN single point, 2 runs (6 atoms): 11 s (80 k-points) and 19 s (288 k-points) on 4 vCPUs (AMD EPYC).", "r²SCAN single point with band energies, 3 runs (6 atoms, 80 k-points): from 7 s (bands at 15 k-points) to 14 s (bands at 147 k-points) on 4 vCPUs (AMD EPYC), summing to 30 s.", "r²SCAN+SOC single point with band energies (6 atoms, 80 k-points, with a search for the band edges over many further k-points): 8 s on 16 vCPUs (AMD EPYC).", "Together these used 12 vCPU-minutes.", "Of these, the runs added for a study of the band edges with spin–orbit coupling (methods run: r²SCAN, r²SCAN+SOC) used 6.1 vCPU-minutes.", "A calculation may also rest on runs that weren't added for it."]}}